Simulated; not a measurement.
{"formula": "ZrAuB", "space_group": "Cmcm", "property": "relaxed structure and formation energy", "method": {"name": "r²SCAN", "program": "our DFT code", "known_error": "On alloys and other crystals with few anions or none in our tests, it missed measured formation enthalpies by 0.05 eV per atom and volumes by 1.5% on average. Its competing phases and elements may have used any of our builds. Put on one zero, their energies agreed within 0.13 meV per atom in nine of ten, but about one magnetic run in fifty ended in another state."}, "notes": ["A learned potential took the relaxation's first steps, and DFT finished it. No distortion of lower symmetry was looked for, except any that an order of spins or orbitals brings, so the crystal may be unstable against one.", "The values with spin–orbit coupling rest on a further run, with no atom moved. All the others leave it out. In our tests on six compounds, our DFT code and VASP differed by 0.01 eV per atom on average in the coupling's effect on the formation energy.", "The hull is built from a list of measured and predicted phases of these elements, in the same method. Most of those were relaxed by a learned potential and then loosely by DFT, which in a few left the potential's cell as it was.", "In our tests the cohesive energies of 22 transition metals missed by 0.4 eV per atom on average, and a compound carries its elements' errors in proportion.", "The states at the Fermi level are averaged over about 0.1 eV.", "The formation energy is relative to ω-Zr (lower in r²SCAN than its usual form), fcc Au and α-rhombohedral B.", "Our list of phases has no other structure of this formula, so none was compared."], "values": {"formation_energy_eV_per_atom": -0.775, "energy_above_hull_meV_per_atom": 75, "cohesive_energy_eV_per_atom": 5.88, "band_gap_eV": 0.0, "states_at_fermi_level_per_eV_per_atom": 0.25, "unenhanced_sommerfeld_coefficient_mJ_per_K2_per_mol_of_atoms": 0.6, "density_g_per_cm3": 11.47, "volume_Å3_per_atom": 14.42, "magnetic_order": "none", "formation_energy_with_spin_orbit_eV_per_atom": -0.79, "band_gap_with_spin_orbit_eV": 0.0, "states_at_fermi_level_with_spin_orbit_per_eV_per_atom": 0.25, "dimensions_of_bonding": 3, "is_polar": false, "nearest_neighbours_Å": {"B–B": 1.81, "Zr–B": 2.5, "Au–B": 2.55}, "neighbours": {"Zr": "6 B (2 at 2.50 and 4 at 2.60 Å), 5 Au (4 at 2.92 and 1 at 3.11 Å) and 6 Zr (2 at 3.12, 2 at 3.24 and 2 at 3.61 Å)", "Au": "1 B at 2.55 Å, 6 Au (4 at 2.85 and 2 at 3.24 Å) and 5 Zr (4 at 2.92 and 1 at 3.11 Å)", "B": "2 B at 1.81 Å (127° apart), 6 Zr (2 at 2.50 and 4 at 2.60 Å) and 1 Au at 2.55 Å"}, "lowest_mixture_of_other_formulas": [{"formula": "ZrAu2", "space_group": "I4/mmm", "share_of_atoms": 0.5, "formation_energy_eV_per_atom": -0.637, "structure_is_from": "the Materials Project"}, {"formula": "ZrB2", "space_group": "P6/mmm", "share_of_atoms": 0.5, "formation_energy_eV_per_atom": -1.063, "structure_is_from": "the Materials Project"}], "energy_above_that_mixture_meV_per_atom": 75}, "structure": {"cell": {"a": 3.607, "b": 14.801, "c": 3.242}, "sites": [["Zr", "4c", 0, 0.0901, 0.25], ["Au", "4c", 0, 0.3006, 0.25], ["B", "4c", 0, 0.4727, 0.25]], "relaxed_in": "r²SCAN", "before_relaxation": {"source": "a calculated one from the Alexandria database", "space_group": "Cmcm", "cell": {"a": 3.613, "b": 15.006, "c": 3.255}, "sites": [["Zr", "4c", 0, 0.0892, 0.25], ["Au", "4c", 0, 0.3011, 0.25], ["B", "4c", 0, 0.4734, 0.25]]}}, "notes_on_the_results": {"notes": ["No lower state came from starting with parallel spins.", "Its electrons could fill whole bands, but these overlap the next by at least 1.40 eV."]}, "run_times": {"relaxation_and_ground_state": ["The learned potential PET-MAD, first guess at the structure, which DFT may not use (6 atoms): 16 s on 4 vCPUs (AMD EPYC).", "Our DFT code, r²SCAN single point, 5 runs (6 atoms): from 6 s (360 k-points, light settings) to 12 s (360 k-points, spin-polarised, light settings) on 4 vCPUs (AMD EPYC), summing to 43 s.", "Our DFT code, r²SCAN relaxation (6 atoms, 432 k-points, 5 steps): 16 s on 4 vCPUs (AMD EPYC).", "Our DFT code, r²SCAN relaxation (6 atoms, 1,024 k-points, 3 steps): 13 s on 16 vCPUs (AMD EPYC).", "Our DFT code, r²SCAN single point with band energies (6 atoms, 512 k-points, bands at 418 k-points): 6 s on 16 vCPUs (AMD EPYC).", "Our DFT code, r²SCAN single point with density of states (6 atoms, 256 k-points, 2,048-point k-mesh for the density of states): 15 s on 4 vCPUs (AMD EPYC).", "Our DFT code, r²SCAN+SOC single point with density of states (6 atoms, 256 k-points, 2,048-point k-mesh for the density of states): 19 s on 16 vCPUs (AMD EPYC).", "Together these used 16 vCPU-minutes."]}}